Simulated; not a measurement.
{"material": "Cu on N-terminated diamond(001)", "family": "contacts to diamond", "design": {"semiconductor": "diamond", "face": "(001)", "contact": "Cu", "termination": "N"}, "name": "Cu on N-terminated diamond(001)", "semiconductor": "diamond", "semiconductor_face": "(001)", "contact": "Cu", "contact_structure": "fcc", "contact_space_group": "Fm-3m", "spin": "none, so any magnetic order is left out", "terminating_element": "N", "segregated_element": null, "method": "Periodic cells of alternating semiconductor and contact, each with two interfaces and its own orientation of the contact, which takes the strain. The learned potential PET-MAD chose each cell's endings and arrangement. Our DFT code then relaxed all but the semiconductor's middle in r²SCAN (PAW, 480 eV). A barrier joins r²SCAN's Fermi level to the bulk's HSE06 band edges through the electrostatic potential in that middle, with spin–orbit coupling in the valence edge. It and the interface energy are means of the cell's two interfaces. The interface energy is against the bulk semiconductor and the strained contact, whose strain energy is the learned potential's, at the chemical potentials given, which are in the middle of any range that is left free, and against the pure element for any added atoms. That with no reservoir has each cell at the potentials that favour it least, of those that the two crystals allow. A relaxation has settled once its forces are under 0.12 eV/Å and the next step promises under 0.03 eV, or once they are under 0.35 eV/Å and two steps have gained under 0.03 eV.", "check_against_measurements": {"summary": "This method failed its comparison with measurements on such contacts. Against published hole barriers of 38 contacts on bare or terminated diamond, it was 0.62 eV off (root mean square), and 0.31 eV too high on average. The difference between two contacts or terminations was 0.66 eV off, which ties with the 0.67 eV of predicting none. Compounds and interface energies are unchecked. That comparison came before terminated faces were made to keep their order, and a rerun of most of those cases was no better. The calculated gap is 5.30 eV, against a measured 5.47 (as quoted by Baumann and Nemanich, Journal of Applied Physics 83, 2072, 1998). So these values are this method's, and aren't known to be a real contact's.", "properties": {}}, "notes": ["with one cell, the barrier is that of the arrangement found, and another search could give a different one", "every interface is clean and at 0 K; the search lets the outer 3 to 4 Å of each crystal mix, which for a reactive metal can take up most or all of the contact, as that may be only 11 Å thick", "the search is short and can miss the lowest arrangement, and the barriers have no image lowering or band bending", "the k-mesh is shifted to leave out the zone's centre, so states at a band's very edge aren't sampled; a negative barrier means that the Fermi level lies in the band, and its size is rough", "VASP supplied the band edges' small steps from the k-mesh to the true extrema, and the spin–orbit shift", "each face has one terminating atom for each of its outer atoms, and the search favoured arrangements that keep that layer on it under the contact"], "electron_barrier_eV": 3.14, "hole_barrier_eV": 2.15, "hse06_band_gap_eV": 5.3, "interface_energy_J_per_m2": 3.27, "interface_energy_with_no_reservoir_J_per_m2": 3.27, "values_are": "means over the cells", "cells_without_a_result": 0, "barrier_standard_error_eV": 0.17, "barrier_standard_error_is": "from the 0.17 eV by which such a contact's cells usually scatter", "chemical_potentials_against_the_elements_eV": {"C": 0.0, "Cu": 0.0}, "cells": [{"contact_face": "(100)", "contact_strains_percent": [-0.4, -0.4], "area_angstrom2": 25.4, "formula": "C72Cu32N8", "electron_barrier_eV": 3.14, "hole_barrier_eV": 2.15, "interface_energy_J_per_m2": 3.27, "k_mesh": [6, 6, 1], "largest_force_eV_per_angstrom": 0.301, "relaxation_settled": true, "thickest_mixed_layer_angstrom": 0.0, "contact_atoms": 32, "contact_atoms_over_3.6_angstrom_from_the_semiconductors": 24, "structure_from_the_learned_potential": {"lattice_angstrom": [[5.035, 0.0, 0.0], [0.0, 5.035, 0.0], [0.001, -1.265, 32.458]], "species": ["Cu", "Cu", "Cu", "Cu", "Cu", "Cu", "Cu", "Cu", "N", "N", "N", "N", "C", "C", "C", "C", "C", "C", "C", "C", "C", "C", "C", "C", "C", "C", "C", "C", "C", "C", "C", "C", "C", "C", "C", "C", "C", "C", "C", "C", "C", "C", "C", "C", "C", "C", "C", "C", "C", "C", "C", "C", "C", "C", "C", "C", "C", "C", "C", "C", "C", "C", "C", "C", "C", "C", "C", "C", "C", "C", "C", "C", "C", "C", "C", "C", "C", "C", "C", "C", "C", "C", "C", "C", "N", "N", "N", "N", "Cu", "Cu", "Cu", "Cu", "Cu", "Cu", "Cu", "Cu", "Cu", "Cu", "Cu", "Cu", "Cu", "Cu", "Cu", "Cu", "Cu", "Cu", "Cu", "Cu", "Cu", "Cu", "Cu", "Cu"], "cartesian_positions_angstrom": [[1.257, -0.0, -12.18], [1.257, 2.518, -12.18], [3.774, -0.0, -12.18], [3.774, 2.517, -12.18], [2.518, 1.258, -10.361], [5.035, 1.258, -10.365], [2.517, 3.776, -10.362], [5.035, 3.776, -10.364], [3.783, 1.252, -8.843], [1.253, 1.257, -8.843], [3.779, 3.779, -8.843], [1.255, 3.783, -8.844], [3.78, 2.514, -8.03], [1.257, 2.52, -8.027], [3.781, -0.002, -8.017], [1.26, 0.001, -8.017], [2.52, 2.514, -7.122], [5.035, 2.515, -7.114], [2.519, -0.004, -7.112], [5.038, -0.003, -7.109], [2.518, 3.77, -6.232], [2.521, 1.258, -6.229], [-0.001, 1.256, -6.233], [5.037, 3.771, -6.232], [3.779, 1.258, -5.335], [3.777, 3.767, -5.34], [1.262, 3.772, -5.336], [1.259, 1.265, -5.338], [3.776, 2.512, -4.448], [3.778, -0.006, -4.455], [1.258, 2.517, -4.447], [1.259, 0.001, -4.456], [2.518, 2.518, -3.561], [2.518, 0.0, -3.561], [0.0, 2.518, -3.561], [0.0, 0.0, -3.561], [2.518, 3.777, -2.67], [2.518, 1.259, -2.67], [0.0, 3.777, -2.67], [0.0, 1.259, -2.67], [3.777, 1.259, -1.78], [3.777, 3.777, -1.78], [1.259, 1.259, -1.78], [1.259, 3.777, -1.78], [3.777, 2.518, -0.89], [3.777, 5.036, -0.89], [1.259, 2.518, -0.89], [1.259, 5.036, -0.89], [0.0, 0.0, 0.0], [0.0, 2.518, 0.0], [2.518, 0.0, 0.0], [2.518, 2.518, 0.0], [0.0, 1.259, 0.89], [0.0, 3.777, 0.89], [2.518, 1.259, 0.89], [2.518, 3.777, 0.89], [1.259, 3.777, 1.78], [1.259, 1.259, 1.78], [3.777, 3.777, 1.78], [3.777, 1.259, 1.78], [1.259, 0.0, 2.67], [1.259, 2.518, 2.67], [3.777, 0.0, 2.67], [3.777, 2.518, 2.67], [2.518, 2.518, 3.561], [2.518, 0.0, 3.561], [5.036, 2.518, 3.561], [5.036, 0.0, 3.561], [2.514, 3.779, 4.452], [5.035, 3.776, 4.451], [-0.0, 1.257, 4.453], [2.514, 1.259, 4.453], [3.775, 1.259, 5.34], [3.776, 3.769, 5.341], [1.255, 3.778, 5.334], [1.257, 1.252, 5.341], [3.777, 2.516, 6.219], [3.776, 0.001, 6.222], [1.259, 2.518, 6.223], [1.258, 5.028, 6.221], [-0.003, 2.514, 7.119], [2.519, 2.507, 7.122], [2.511, 5.024, 7.122], [0.009, -0.001, 7.12], [2.515, 3.766, 7.944], [0.006, 1.257, 7.945], [5.035, 3.774, 7.942], [2.515, 1.248, 7.943], [1.257, 3.772, 9.465], [3.776, 1.255, 9.464], [3.775, 3.772, 9.465], [1.259, 1.254, 9.466], [-0.002, 5.03, 11.282], [-0.002, 2.512, 11.282], [2.516, 5.03, 11.282], [2.516, 2.512, 11.282], [3.775, 1.253, 13.084], [3.775, 3.771, 13.084], [1.257, 1.253, 13.084], [1.257, 3.771, 13.084], [2.516, -0.006, 14.881], [2.516, 2.512, 14.881], [-0.001, -0.006, 14.881], [-0.001, 2.512, 14.881], [1.258, 3.77, 16.678], [1.258, 1.253, 16.678], [3.775, 3.77, 16.678], [3.775, 1.253, 16.678], [-0.001, 2.512, 18.475], [-0.001, -0.006, 18.475], [2.517, 2.512, 18.475], [2.517, -0.006, 18.475]]}, "structure_relaxed_in_r2scan": {"lattice_angstrom": [[5.035, 0.0, 0.0], [0.0, 5.035, 0.0], [-0.001, -1.258, 32.605]], "species": ["Cu", "Cu", "Cu", "Cu", "Cu", "Cu", "Cu", "Cu", "N", "N", "N", "N", "C", "C", "C", "C", "C", "C", "C", "C", "C", "C", "C", "C", "C", "C", "C", "C", "C", "C", "C", "C", "C", "C", "C", "C", "C", "C", "C", "C", "C", "C", "C", "C", "C", "C", "C", "C", "C", "C", "C", "C", "C", "C", "C", "C", "C", "C", "C", "C", "C", "C", "C", "C", "C", "C", "C", "C", "C", "C", "C", "C", "C", "C", "C", "C", "C", "C", "C", "C", "C", "C", "C", "C", "N", "N", "N", "N", "Cu", "Cu", "Cu", "Cu", "Cu", "Cu", "Cu", "Cu", "Cu", "Cu", "Cu", "Cu", "Cu", "Cu", "Cu", "Cu", "Cu", "Cu", "Cu", "Cu", "Cu", "Cu", "Cu", "Cu"], "cartesian_positions_angstrom": [[1.26, -0.001, -12.252], [1.26, 2.517, -12.252], [3.777, -0.001, -12.252], [3.777, 2.517, -12.252], [2.518, 1.258, -10.436], [5.036, 1.258, -10.438], [2.519, 3.775, -10.435], [5.036, 3.775, -10.437], [3.779, 1.259, -8.851], [1.259, 1.257, -8.85], [3.779, 3.776, -8.847], [1.259, 3.774, -8.848], [3.787, 2.516, -8.033], [1.258, 2.514, -8.031], [3.775, 0.002, -8.032], [1.25, -0.002, -8.032], [2.523, 2.52, -7.129], [5.04, 2.521, -7.114], [2.513, -0.002, -7.124], [5.03, -0.003, -7.115], [2.518, 3.774, -6.238], [2.519, 1.261, -6.243], [-0.002, 1.259, -6.23], [5.037, 3.777, -6.226], [3.771, 1.258, -5.338], [3.774, 3.778, -5.339], [1.264, 3.778, -5.338], [1.264, 1.257, -5.34], [3.777, 2.519, -4.451], [3.777, -0.001, -4.448], [1.259, 2.518, -4.451], [1.258, -0.0, -4.448], [2.518, 2.518, -3.561], [2.518, 0.0, -3.561], [0.0, 2.518, -3.561], [0.0, 0.0, -3.561], [2.518, 3.777, -2.67], [2.518, 1.259, -2.67], [0.0, 3.777, -2.67], [0.0, 1.259, -2.67], [3.777, 1.259, -1.78], [3.777, 3.777, -1.78], [1.259, 1.259, -1.78], [1.259, 3.777, -1.78], [3.777, 2.518, -0.89], [3.777, 5.036, -0.89], [1.259, 2.518, -0.89], [1.259, 5.036, -0.89], [0.0, 0.0, 0.0], [0.0, 2.518, 0.0], [2.518, 0.0, 0.0], [2.518, 2.518, 0.0], [0.0, 1.259, 0.89], [0.0, 3.777, 0.89], [2.518, 1.259, 0.89], [2.518, 3.777, 0.89], [1.259, 3.777, 1.78], [1.259, 1.259, 1.78], [3.777, 3.777, 1.78], [3.777, 1.259, 1.78], [1.259, 0.0, 2.67], [1.259, 2.518, 2.67], [3.777, 0.0, 2.67], [3.777, 2.518, 2.67], [2.518, 2.518, 3.561], [2.518, 0.0, 3.561], [5.036, 2.518, 3.561], [5.036, 0.0, 3.561], [2.511, 3.776, 4.453], [5.038, 3.776, 4.446], [0.0, 1.258, 4.45], [2.517, 1.26, 4.449], [3.776, 1.254, 5.342], [3.778, 3.782, 5.34], [1.254, 3.779, 5.35], [1.259, 1.258, 5.347], [3.776, 2.518, 6.223], [3.773, 0.0, 6.234], [1.263, 2.518, 6.231], [1.26, 5.037, 6.237], [-0.0, 2.518, 7.137], [2.522, 2.525, 7.14], [2.518, 5.041, 7.149], [-0.004, 0.001, 7.144], [2.519, 3.78, 7.962], [0.004, 1.262, 7.96], [5.035, 3.776, 7.959], [2.514, 1.268, 7.96], [1.259, 3.78, 9.548], [3.777, 1.262, 9.547], [3.777, 3.78, 9.548], [1.259, 1.262, 9.549], [-0.0, 5.037, 11.362], [-0.0, 2.52, 11.362], [2.518, 5.037, 11.362], [2.518, 2.519, 11.362], [3.776, 1.26, 13.171], [3.777, 3.777, 13.171], [1.259, 1.26, 13.171], [1.259, 3.777, 13.171], [2.518, 0.0, 14.961], [2.518, 2.518, 14.961], [-0.0, 0.0, 14.961], [-0.0, 2.518, 14.961], [1.259, 3.776, 16.751], [1.259, 1.259, 16.751], [3.776, 3.776, 16.751], [3.776, 1.259, 16.751], [-0.0, 2.517, 18.542], [-0.0, -0.0, 18.543], [2.518, 2.517, 18.542], [2.518, -0.0, 18.542]]}}], "run_times": ["structure search with the learned potential PET-MAD, 2 runs (112 to 148 atoms): 799 to 2,191 s each on 16 vCPUs (AMD EPYC, Intel Xeon).", "r²SCAN relaxation in our DFT code (112 atoms): 309 s on 16 vCPUs (AMD EPYC).", "r²SCAN single point in our DFT code (112 atoms): 482 s on 16 vCPUs (AMD EPYC)."]}